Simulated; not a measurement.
{"series": "Si3H8* → SiH3SiHSiH3* + H* on NbSi₂(10-12)", "what_changes": "the layer that covers the face", "about": "These values are gathered from the members' own records, and the series may have further members that aren't given here. A pair of members is compared in the methods that have both. The methods disagree on it if two put it in opposite orders, each by more than any stated margin, and it's otherwise too close to tell if one is within that margin. Signs are counted likewise. A percentage is null where the mean size is within the margin. Agreement between methods doesn't show that they're right.", "quantities": [{"quantity": "the top above the free molecule, in eV", "methods_and_checks": ["Plane-wave PAW DFT. rev-vdW-DF2 made the structures and vibrations, from starts that learned potentials proposed, and r²SCAN+rVV10, optB88-vdW and RPBE are single points on those structures. optB88-vdW is close kin to rev-vdW-DF2, so their agreement shows little. RPBE has no dispersion, so it binds large fragments too weakly, to the slab and to each other. A star marks what is adsorbed. Energies are electronic, with no zero-point energy unless they say so. PET-MAD ran with D3 dispersion. A covered cell keeps its whole layer, and no barrier to getting through that is counted. Against 15 barriers of small molecules on Ru, Rh, Ir and NiAl, derived from measurements (three are those of functionals that match molecular beams, one of them RPBE), the mean absolute error was 0.41 eV (46% of the mean size) in rev-vdW-DF2, 0.50 (55%) in r²SCAN+rVV10, 0.35 (39%) in optB88-vdW and 0.16 (18%) in RPBE. On average rev-vdW-DF2 put the 7 from the gas 0.56 eV (77%) too low, the 5 splittings on the surface 0.29 eV (31%) too low and the 3 recombinations 0.28 eV (22%) too high. In rev-vdW-DF2, 29 differences between them of over 0.2 eV (0.87 on average) were 58% off, and 86% had the right sign. So rev-vdW-DF2 missed our pass mark (0.2 eV and 25%, with differences under 50% off and 85% right in sign). RPBE met it. Trends between faces are barely tested. No measured case had a halogen, a precursor or a large ligand, or was on Mo or a silicide. That check is of clean faces. Among spectators only two values were checked, water's binding among O on Ru and CO's barrier to burning among O on Rh (with 0.44 of a layer, against the measured 0.5), and the mean absolute error was 0.18 eV (20% of the mean size) in rev-vdW-DF2, 0.33 (37%) in r²SCAN+rVV10, 0.18 (21%) in optB88-vdW and 0.27 (30%) in RPBE. These are too few for a pass."], "members": [{"member": "none", "rev-vdW-DF2": -1.33, "r²SCAN+rVV10": -1.47, "optB88-vdW": -0.89, "RPBE": 0.04}, {"member": "N(CH3)2*, 6 in the cell, or 3.9 a nm²", "note": "On the lowest proposed path DFT couldn't converge this step's saddle, so the barrier is only an estimate, which may be too high or too low. Its own record lists doubts. ", "r²SCAN+rVV10": -0.87, "optB88-vdW": -0.33, "RPBE": 1.23}, {"member": "I*, 8 in the cell, or 5.2 a nm²", "note": "Its own record lists doubts. ", "rev-vdW-DF2": -0.16, "r²SCAN+rVV10": -0.16, "optB88-vdW": -0.18, "RPBE": 1.3}, {"member": "Br*, 10 in the cell, or 6.5 a nm²", "note": "On the lowest proposed path DFT found no saddle, and its start relaxed straight to the products. Its own record lists doubts. ", "rev-vdW-DF2": 0.52, "r²SCAN+rVV10": 0.71, "optB88-vdW": 0.71, "RPBE": 2.27}, {"member": "CH3*, 12 in the cell, or 7.8 a nm²", "note": "Its own record lists doubts. ", "rev-vdW-DF2": 1.03, "r²SCAN+rVV10": 1.11, "optB88-vdW": 0.95, "RPBE": 2.52}, {"member": "Cl*, 14 in the cell, or 9.1 a nm²", "note": "Its own record lists doubts. ", "r²SCAN+rVV10": 1.67, "optB88-vdW": 1.73, "RPBE": 3.05}, {"member": "Si*, 21 in the cell, or 13.7 a nm²", "note": "Its own record lists doubts. ", "rev-vdW-DF2": -0.02, "r²SCAN+rVV10": -0.01, "optB88-vdW": -0.04, "RPBE": 1.08}, {"member": "F*, 25 in the cell, or 16.3 a nm²", "note": "Its own record lists doubts. ", "rev-vdW-DF2": 0.58, "r²SCAN+rVV10": 0.64, "optB88-vdW": 0.42, "RPBE": 1.82}]}]}